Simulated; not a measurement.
{"formula": "AgNbO(SeO3)2", "space_group": "Cmcm", "property": "refractive index and optical absorption", "method": {"name": "r²SCAN+rVV10 by independent particles, moved to HSE06's gap, without excitons, local fields, phonons or spin–orbit coupling", "program": "dft", "known_error": "In our tests on 54 crystals with direct gaps over 1.2 eV, it missed the refractive index measured below the gap by 3% on average, while Abbe numbers were about a quarter too high, and absorption near the edge was often only half the measured."}, "notes": ["Local fields would lower the index and the absorption most for light polarised perpendicular to its layers. In our tests on four layered semiconductors, that index less the one within the layers was 0.2 to 0.6 too high, so a large birefringence may be half the real one, and a small one many times too small or of the wrong sign.", "The onsets share the error of HSE06's gap. In our tests on 25 oxides of early transition metals to which it gave 2 to 4 eV, HSE06 missed the measured gap, mostly an edge of absorption, by 0.4 eV on average, and was usually too wide.", "Coordinates of k are in the reciprocal axes of the conventional cell.", "The remaining notes are on the crystal's structure and ground state.", "r²SCAN+rVV10 puts Cu's and Ag's filled d levels too high, so such a compound's gap is typically 0.8 to 1.5 eV too narrow, and can close."], "values": {"refractive_index_at_long_wavelengths": 2.13, "electronic_permittivity": 4.53, "refractive_index_at_589_nm": 2.2, "refractive_index_at_589_nm_by_polarisation": {"along a": 2.05, "along b": 2.25, "along c": 2.3}, "birefringence_at_long_wavelengths": 0.228, "birefringence_at_589_nm": 0.257, "abbe_number": 19, "onset_of_direct_absorption_at_1_per_μm_eV": 2.92, "onset_above_band_gap_eV": 0.04, "onset_of_direct_absorption_at_10_per_μm_eV": 4.35, "direct_absorption_at_589_nm_per_μm": 0, "efficiency_of_an_ideal_solar_cell_0.5_μm_thick_by_direct_absorption_percent": 4.7}, "structure": {"cell": {"a": 10.691, "b": 7.748, "c": 7.288}, "sites": [["Ag", "4a", 0, 0, 0], ["Nb", "4b", 0, 0.5, 0], ["Se", "8g", 0.2127, 0.2351, 0.25], ["O", "4c", 0, 0.5829, 0.25], ["O", "8g", 0.1462, 0.0406, 0.25], ["O", "16h", 0.1318, 0.3287, 0.0665]], "relaxed_in": "r²SCAN+rVV10", "starting_structure": "a measured one from the Crystallography Open Database"}, "ground_state": {"method": "r²SCAN+rVV10", "program": "dft", "energy_above_hull_meV_per_atom": 0, "magnetic_order": "none"}, "notes_on_the_results": {"notes": ["Every transition is moved up by 1.10 eV, which makes the least direct gap 2.88 eV, as in HSE06. That is also its band gap.", "The transition across r²SCAN+rVV10's least direct gap, at the zone-boundary point k = (0.5, 0.5, 0), is weak: its Kane energy 2|p|²/m is 0.06 eV, as a mean over polarisations (0.03 along a, 0.14 along b and 0.00 along c). The first transition at that point whose mean Kane energy is 1 eV or more lies 1.91 eV higher.", "Some polarisation reaches 1 per μm at 2.89 eV, and at 3.08 eV all of them do, a spread of 0.19 eV. By axis, it is first reached at 3.08 eV along a, 2.89 eV along b and 3.00 eV along c.", "Up to 10 eV, the mean ε₂, smoothed, has a peak of 6.8 at 5.8 eV.", "Sunlight (AM1.5G) offers 2.6 mA/cm² above the band gap of 2.88 eV, of which a film 500 nm thick on a mirror, with no reflection at its front, absorbs 2.0. With only the radiative loss of a perfect absorber with that gap, a film's efficiency would be 4.7%."]}, "run_times": {"this_property": ["HSE06 single point (22 atoms, 48 k-points): 27 s on 16 vCPUs (AMD EPYC).", "r²SCAN+rVV10 single point with independent-particle optics, 2 runs (22 atoms, 60 k-points): 31 s (1 k-point for the optics, 42 empty bands) and 10 min (76 empty bands) on 4 vCPUs (AMD EPYC).", "Together these used 51 vCPU-minutes."]}}